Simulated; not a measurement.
{"material": "amorphous SiO₂/largely crystalline HfO₂ with an oxide layer of 75% Dy and 25% La", "family": "dipole layers between amorphous silica and largely crystalline hafnia", "design": {"dopant": "La", "codopant": "Dy", "share": 75}, "added_cations_1e14_per_cm2": {"Dy": 5.44, "La": 1.81}, "method": "Learned potentials made this structure. NEP89 quenched the two films, and PET-MAD relaxed them, and then, with every mass set to 25 u, melted the middle of the stack at 5000 K, held it at 3200 K for 4.5 ps, cooled it to 1400 K in 9 ps and then to 100 K, and relaxed it. r²SCAN in our DFT code at 500 eV (PAW, Γ point, dipole correction) then relaxed it for up to 12 steps, towards 0.12 eV/Å. Atoms tagged 0 stayed where the potentials put them, and those tagged 2 moved as one body. The undoped stacks' and crystalline oxides' values were calculated beforehand in our DFT code, with the same PAW files. A threshold shift is the vacuum step of a blank, which is the same stack with a layer of HfO₂, less this stack's. The learned potential is poor for open 4f shells, so it melted Y in place of Dy, and only the DFT relaxation tells the two apart. There Dy is trivalent, with its 4f electrons held in the core, so their levels are left out of the gap.", "check_against_measurements": "This method missed its check: for six elements, differences between mean shifts were 0.32 V off, where 0.25 was allowed and predicting no change gives 0.44. That supports a large change's direction, and not its size. The other quantities are unchecked. Measured with Dy alone, in other stacks: about −0.25 V from a 1 nm cap, of which an unknown share reached the interface (Van Elshocht et al., Journal of Vacuum Science and Technology B 27, 209, 2009).", "limits": "There is no silicon channel, gate metal or fixed charge, and the layer was put at the interface by hand. The potentials have no explicit long-range electrostatics. PET-MAD's energies favour large dipoles more than r²SCAN's do, so it probably exaggerates differences between layers. The slab's free faces can set its gap. The melt's height is fixed by an assumed volume for each oxide, which the added thickness mostly repeats.", "note": "This is one small glass. Its step scatters from glass to glass by 0.6 to 1.2 V, depending on the layer, so only the mean of many is a prediction. A state's shares are as our DFT code divides it among the atoms, and another division would give other shares.", "caution": "Some of these results are doubtful; see the notes after them.", "zero_of_the_shifts": "The blank only adds HfO₂ to HfO₂, which should shift nothing, yet its vacuum step lies 0.26 ± 0.05 V from that of the stack with no layer, for an unknown cause. So the zero of these shifts is unsure by about that much, and those from the blank were mostly more negative than the measured ones.", "threshold_shift_of_all_cells_V": {"mean": -0.403, "standard_error": 0.076, "cells": 128, "mean_from_the_stack_with_no_layer": -0.138}, "r2SCAN": {"vacuum_step_hafnia_less_silica_eV": -0.676, "slab_gap_eV": 3.948, "highest_filled_state_shares": {"Si": 0.0, "O": 0.94, "Hf": 0.03, "La": 0.0, "Dy": 0.02}, "lowest_empty_state_shares": {"Si": 0.01, "O": 0.07, "Hf": 0.0, "La": 0.92, "Dy": 0.0}, "threshold_shift_V": -1.345, "largest_force_left_eV_per_angstrom": 0.098, "dopants": {"Dy": {"effective_coordination_number": 5.31, "oxygen_bond_angstrom": 2.256, "share_of_its_oxygens_on_Si": 0.46, "share_of_its_oxygens_on_Hf": 0.5}, "La": {"effective_coordination_number": 4.09, "oxygen_bond_angstrom": 2.386, "share_of_its_oxygens_on_Si": 1.0, "share_of_its_oxygens_on_Hf": 0.2}}, "Si_O_Si_bridges": 40, "oxygens_on_one_Si": 16, "O_O_bonds": 0}, "structure_from_the_learned_potentials": {"cell_angstrom": [10.5, 10.5, 29.0], "elements": "Si O O Si O O Si O O O O O O O O O O O Si Si O Si O O O O Si Si O O Si O O Si Si O Si O Si Si O O O O Si Si O O O O O O O Si Si O O O Si Si Si O O Si O O O Si O O O Si O Hf Hf O Hf O O O Hf O O Hf O O O O O O Hf Hf Hf O O O O Hf O Hf Hf O O Hf Hf O O Hf O Hf Hf O Hf O Hf O Hf O O O O O Hf O O Hf O O O Hf O O O O O O O O O O O Hf O Hf O O O O O La Dy O O Dy O Dy O O Dy Dy La Dy O O", "tags": "11011001011100100110111101100100010001010000011110010010001101101000101011122212211221222112121122221112122112222112111122112212112121122122111211111111111111111111", "positions_angstrom": [[3.214, 8.185, 10.222], [3.742, 6.759, 9.612], [6.627, 9.704, 5.268], [9.259, 0.262, 10.593], [8.724, 5.919, 11.776], [6.718, 4.893, 7.462], [4.509, 2.993, 8.175], [5.9, 2.875, 9.01], [7.6, 8.615, 7.56], [1.565, 2.094, 14.434], [6.586, 6.654, 14.484], [8.076, 9.94, 9.694], [5.556, 5.339, 5.125], [1.045, 4.351, 5.785], [4.086, 9.56, 9.654], [8.348, 3.036, 8.125], [1.243, 9.675, 5.399], [7.346, 4.793, 9.99], [10.19, 5.158, 11.688], [0.204, 8.68, 6.175], [3.108, 8.509, 11.76], [2.264, 0.812, 15.29], [1.264, 10.129, 15.606], [1.72, 8.086, 9.626], [4.457, 6.346, 7.244], [6.264, 0.471, 13.919], [5.667, 6.975, 13.238], [7.862, 9.688, 6.345], [9.864, 2.401, 6.088], [1.761, 2.711, 10.75], [4.021, 10.445, 8.284], [7.293, 3.114, 5.677], [2.915, 6.08, 5.152], [0.492, 2.889, 9.763], [3.371, 5.82, 8.307], [4.822, 3.277, 6.595], [7.117, 3.914, 8.706], [9.439, 7.63, 9.362], [1.555, 5.878, 6.041], [7.317, 6.067, 10.975], [3.652, 4.265, 8.724], [3.831, 10.454, 5.164], [1.917, 5.953, 7.622], [3.85, 1.557, 8.374], [6.113, 4.17, 6.123], [4.844, 1.277, 14.025], [6.055, 5.973, 11.967], [0.809, 6.303, 11.656], [10.426, 1.879, 18.194], [1.891, 1.73, 6.017], [5.171, 9.845, 7.303], [9.94, 1.581, 9.923], [8.015, 0.734, 6.833], [0.844, 2.901, 6.522], [3.077, 6.347, 14.853], [9.223, 9.119, 5.667], [2.683, 10.059, 7.449], [0.941, 3.118, 8.135], [0.26, 8.57, 9.325], [8.006, 8.381, 9.116], [2.395, 0.167, 5.962], [5.942, 8.472, 12.66], [4.101, 6.657, 13.61], [8.362, 2.306, 6.654], [0.002, 9.647, 10.563], [4.749, 7.971, 5.245], [0.517, 7.113, 5.784], [4.431, 6.442, 5.63], [7.064, 7.454, 10.062], [0.293, 8.938, 7.782], [10.195, 4.209, 10.338], [5.069, 9.499, 5.704], [0.677, 3.765, 16.582], [6.414, 2.092, 19.683], [8.897, 0.365, 18.333], [3.779, 9.139, 22.056], [4.897, 7.39, 22.345], [6.262, 0.388, 23.817], [3.089, 5.365, 18.583], [3.778, 5.644, 22.056], [4.894, 0.389, 22.342], [7.537, 0.376, 19.869], [0.15, 5.868, 18.174], [7.56, 9.133, 23.446], [3.779, 2.141, 22.054], [7.807, 9.019, 18.306], [9.03, 5.636, 22.057], [6.306, 2.133, 21.859], [8.704, 0.383, 23.867], [4.686, 9.234, 18.271], [9.004, 7.335, 18.614], [2.312, 9.138, 23.449], [1.419, 5.779, 19.638], [3.455, 3.891, 23.869], [3.543, 6.986, 16.279], [5.6, 3.924, 20.16], [8.704, 3.882, 23.866], [4.894, 3.892, 22.342], [8.709, 7.385, 23.873], [7.557, 2.133, 23.443], [3.865, 0.639, 18.39], [8.163, 5.346, 18.664], [2.279, 0.125, 19.526], [2.309, 2.14, 23.444], [4.001, 7.238, 18.195], [1.013, 3.89, 23.818], [9.031, 9.133, 22.056], [0.992, 9.142, 19.778], [5.918, 6.684, 17.994], [10.148, 7.385, 22.348], [10.144, 3.885, 22.343], [1.06, 9.128, 21.865], [7.56, 5.634, 23.446], [10.313, 0.339, 20.248], [6.361, 9.092, 19.68], [3.461, 7.392, 23.875], [1.209, 1.978, 19.702], [8.194, 0.484, 16.497], [2.967, 1.356, 16.66], [5.04, 0.486, 20.2], [6.308, 9.131, 21.861], [6.267, 7.385, 23.819], [10.316, 3.336, 14.844], [2.943, 2.52, 18.937], [6.263, 3.888, 23.817], [2.309, 5.64, 23.448], [2.308, 7.69, 19.313], [1.056, 2.133, 21.861], [2.941, 4.726, 14.916], [9.711, 3.916, 17.951], [6.307, 5.635, 21.86], [10.346, 9.106, 18.119], [1.057, 5.634, 21.863], [8.001, 2.532, 18.453], [5.479, 1.745, 17.921], [3.455, 0.391, 23.867], [9.029, 2.132, 22.053], [5.009, 7.331, 20.221], [1.018, 7.384, 23.824], [1.014, 0.39, 23.818], [5.77, 4.226, 16.834], [6.452, 5.767, 19.734], [10.405, 7.367, 20.248], [10.145, 0.384, 22.343], [8.989, 2.011, 14.469], [7.594, 7.41, 20.16], [8.653, 4.064, 16.124], [1.655, 7.108, 14.517], [8.451, 0.398, 11.967], [5.946, 10.308, 11.611], [0.248, 8.231, 15.887], [8.928, 7.201, 16.606], [3.549, 0.318, 14.374], [7.156, 5.848, 16.315], [4.512, 1.761, 12.479], [6.972, 2.448, 16.263], [4.973, 2.489, 15.061], [9.947, 8.857, 13.965], [1.106, 8.132, 12.648], [8.472, 10.481, 14.269], [2.722, 3.357, 12.701], [3.678, 3.649, 16.888], [0.07, 4.25, 13.033], [0.315, 3.904, 19.969]]}, "structure_after_r2SCAN": {"cell_angstrom": [10.5, 10.5, 29.0], "elements": "Si O O Si O O Si O O O O O O O O O O O Si Si O Si O O O O Si Si O O Si O O Si Si O Si O Si Si O O O O Si Si O O O O O O O Si Si O O O Si Si Si O O Si O O O Si O O O Si O Hf Hf O Hf O O O Hf O O Hf O O O O O O Hf Hf Hf O O O O Hf O Hf Hf O O Hf Hf O O Hf O Hf Hf O Hf O Hf O Hf O O O O O Hf O O Hf O O O Hf O O O O O O O O O O O Hf O Hf O O O O O La Dy O O Dy O Dy O O Dy Dy La Dy O O", "tags": "11011001011100100110111101100100010001010000011110010010001101101000101011122212211221222112121122221112122112222112111122112212112121122122111211111111111111111111", "positions_angstrom": [[3.282, 8.186, 10.2], [3.782, 6.721, 9.635], [6.627, 9.704, 5.268], [9.392, 0.215, 10.533], [8.794, 5.938, 11.718], [6.718, 4.893, 7.462], [4.509, 2.993, 8.175], [5.902, 2.866, 9.002], [7.6, 8.615, 7.56], [1.598, 2.198, 14.283], [6.712, 7.189, 14.291], [8.21, 9.888, 9.653], [5.556, 5.339, 5.125], [1.045, 4.351, 5.785], [4.151, 9.564, 9.642], [8.348, 3.036, 8.125], [1.243, 9.675, 5.399], [7.361, 4.733, 10.022], [10.273, 5.234, 11.522], [0.204, 8.68, 6.175], [3.041, 8.534, 11.706], [2.414, 0.985, 15.112], [1.523, 10.241, 15.492], [1.869, 8.143, 9.43], [4.457, 6.346, 7.244], [6.382, 0.479, 13.742], [5.736, 7.22, 13.047], [7.862, 9.688, 6.345], [9.864, 2.401, 6.088], [1.813, 2.731, 10.709], [4.021, 10.445, 8.284], [7.293, 3.114, 5.677], [2.915, 6.08, 5.152], [0.538, 2.875, 9.74], [3.371, 5.82, 8.307], [4.822, 3.277, 6.595], [7.117, 3.914, 8.706], [9.518, 7.56, 9.309], [1.555, 5.878, 6.041], [7.378, 6.059, 10.939], [3.652, 4.265, 8.724], [3.831, 10.454, 5.164], [1.917, 5.953, 7.622], [3.85, 1.557, 8.374], [6.113, 4.17, 6.123], [5.047, 1.408, 13.829], [6.157, 6.025, 11.969], [0.803, 6.438, 11.331], [10.641, 2.157, 17.929], [1.891, 1.73, 6.017], [5.171, 9.845, 7.303], [10.056, 1.52, 9.842], [8.015, 0.734, 6.833], [0.844, 2.901, 6.522], [3.173, 6.476, 14.655], [9.223, 9.119, 5.667], [2.683, 10.059, 7.449], [0.941, 3.118, 8.135], [0.352, 8.483, 9.299], [8.091, 8.329, 9.076], [2.395, 0.167, 5.962], [5.866, 8.595, 12.204], [4.214, 6.838, 13.465], [8.362, 2.306, 6.654], [0.095, 9.561, 10.549], [4.749, 7.971, 5.245], [0.517, 7.113, 5.784], [4.431, 6.442, 5.63], [7.136, 7.374, 9.951], [0.293, 8.938, 7.782], [10.202, 4.184, 10.263], [5.069, 9.499, 5.704], [0.82, 4.029, 16.309], [6.642, 2.387, 19.409], [9.134, 0.634, 18.116], [4.043, 9.428, 21.778], [5.161, 7.68, 22.066], [6.526, 0.677, 23.539], [3.341, 5.636, 18.352], [4.042, 5.934, 21.778], [5.158, 0.679, 22.064], [7.76, 0.669, 19.608], [0.392, 6.183, 17.878], [7.824, 9.423, 23.167], [4.043, 2.431, 21.776], [8.025, 9.294, 18.076], [9.294, 5.926, 21.778], [6.57, 2.423, 21.58], [8.968, 0.673, 23.589], [4.915, 9.507, 17.986], [9.211, 7.614, 18.384], [2.576, 9.427, 23.171], [1.653, 6.067, 19.355], [3.719, 4.181, 23.59], [3.564, 7.222, 16.05], [5.829, 4.21, 19.887], [8.968, 4.172, 23.588], [5.158, 4.182, 22.064], [8.973, 7.675, 23.595], [7.821, 2.422, 23.165], [4.102, 0.894, 18.136], [8.378, 5.629, 18.404], [2.505, 0.406, 19.244], [2.573, 2.429, 23.166], [4.206, 7.515, 17.905], [1.277, 4.18, 23.54], [9.295, 9.423, 21.778], [1.228, 9.421, 19.51], [6.11, 6.932, 17.694], [10.412, 7.675, 22.07], [10.408, 4.174, 22.065], [1.324, 9.418, 21.587], [7.823, 5.924, 23.167], [10.548, 0.616, 19.972], [6.574, 9.376, 19.415], [3.725, 7.682, 23.597], [1.439, 2.259, 19.422], [8.368, 0.745, 16.316], [3.173, 1.585, 16.423], [5.277, 0.766, 19.919], [6.572, 9.421, 21.583], [6.531, 7.675, 23.54], [10.401, 3.497, 14.636], [3.167, 2.799, 18.682], [6.527, 4.178, 23.538], [2.573, 5.93, 23.17], [2.532, 7.978, 19.02], [1.32, 2.423, 21.582], [3.147, 4.852, 14.734], [9.914, 4.211, 17.702], [6.571, 5.925, 21.582], [10.551, 9.369, 17.876], [1.321, 5.923, 21.584], [8.22, 2.839, 18.198], [5.661, 2.088, 17.658], [3.719, 0.681, 23.589], [9.292, 2.422, 21.774], [5.239, 7.621, 19.933], [1.282, 7.674, 23.545], [1.277, 0.679, 23.54], [5.999, 4.522, 16.5], [6.659, 6.05, 19.45], [10.644, 7.648, 19.979], [10.409, 0.674, 22.065], [8.983, 2.233, 14.269], [7.804, 7.681, 19.902], [8.828, 4.351, 15.855], [1.708, 7.112, 14.287], [8.589, 0.445, 11.888], [6.125, 10.532, 11.394], [0.511, 8.345, 15.754], [9.099, 7.482, 16.383], [3.654, 0.579, 14.104], [7.361, 6.158, 16.008], [4.788, 1.915, 12.269], [7.2, 2.728, 16.002], [5.219, 2.628, 14.838], [10.099, 9.038, 13.912], [1.066, 8.198, 12.505], [8.589, 10.613, 14.191], [2.886, 3.381, 12.606], [3.967, 3.865, 16.692], [0.255, 4.414, 12.872], [0.553, 4.2, 19.671]]}, "notes_on_the_results": {"known_limit": "Where our DFT code holds a lanthanide's 4f shell in the core, it uses pslibrary's PAW files with an added f projector. That projector was set by agreement with VASP, so a repeat in VASP isn't wholly independent. "}, "run_times": ["melt and quench of 2 cells with the learned potential PET-MAD, 64 runs (164 atoms): 2,496 to 7,906 s each on 4 vCPUs (AMD EPYC, Intel Xeon).", "r²SCAN relaxation in our DFT code, 128 runs (164 atoms): 144 to 1,318 s each on 16 vCPUs (AMD EPYC, Intel Xeon).", "HSE06 single point in our DFT code, 4 runs (164 atoms): 440 to 667 s each on 16 vCPUs (AMD EPYC)."]}